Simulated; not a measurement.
{"formula": "Gd11Ni4In9", "space_group": "Cmmm", "property": "relaxed structure and formation energy", "method": {"name": "r²SCAN", "program": "dft", "known_error": "On alloys and other crystals with few anions or none in our tests, it missed measured formation enthalpies by 0.05 eV per atom and volumes by 1.5% on average. Its competing phases and elements may have used any of our builds. Put on one zero, their energies agreed within 0.13 meV per atom in nine of ten, but about one magnetic run in fifty ended in another state."}, "notes": ["A learned potential took the relaxation's first steps, and DFT finished it. No distortion of lower symmetry was looked for, except any that an order of spins or orbitals brings, so the crystal may be unstable against one.", "The hull is built from a list of measured and predicted phases of these elements, in the same method. Most of those were relaxed by a learned potential and then loosely by DFT, which in a few left the potential's cell as it was.", "In our tests the cohesive energies of 22 transition metals missed by 0.4 eV per atom on average, and a compound carries its elements' errors in proportion.", "The states at the Fermi level are averaged over about 0.1 eV.", "A label such as Gd1 counts that element's sites, in the structure's order.", "Our list of phases has no other structure of this formula, so none was compared.", "r²SCAN can choose the wrong magnetic order in a metal."], "caution": "Some of these results are doubtful; see the notes after them.", "values": {"formation_energy_eV_per_atom": -0.569, "energy_above_hull_meV_per_atom": 0, "cohesive_energy_eV_per_atom": 4.09, "band_gap_eV": 0.0, "states_at_fermi_level_per_eV_per_atom": 0.45, "unenhanced_sommerfeld_coefficient_mJ_per_K2_per_mol_of_atoms": 1.06, "density_g_per_cm3": 8.59, "volume_Å3_per_atom": 24.16, "magnetic_order": "ferrimagnetic", "kind_of_order_is_decided_in_this_method": false, "net_moment_μB_per_formula_unit": 23.08, "dimensions_of_bonding": 3, "is_polar": false, "nearest_neighbours_Å": {"Gd–Ni": 2.77, "Ni–In": 2.93, "Gd–In": 3.16}, "neighbours": {"Gd1": "8 In at 3.24 Å and 4 Gd (2 at 3.45 and 2 at 3.66 Å) [cuboctahedron]", "Gd2": "4 Ni at 2.92 Å, 6 In (2 at 3.26 and 4 at 3.36 Å) and 2 Gd at 3.66 Å", "Gd3": "8 In (4 at 3.32 and 4 at 3.45 Å) and 5 Gd (1 at 3.45, 2 at 3.59 and 2 at 3.66 Å)", "Gd4": "4 Ni at 2.92 Å, 6 In (2 at 3.28 and 4 at 3.38 Å) and 6 Gd (2 at 3.66, 2 at 3.82 and 2 at 3.83 Å)", "Gd5": "2 Ni at 2.77 Å (83° apart), 6 In (2 at 3.16, 2 at 3.20 and 2 at 3.46 Å) and 6 Gd at 3.51 to 3.83 Å", "Ni": "6 Gd (2 at 2.77 and 4 at 2.92 Å) and 3 In (1 at 2.93, 1 at 3.00 and 1 at 3.14 Å)", "In1": "4 Ni at 3.14 Å, 8 Gd (4 at 3.26 and 4 at 3.28 Å) and 2 In at 3.66 Å", "In2 and In3": "1 Ni at 2.93 to 3.00 Å, 3 In (1 at 3.00 to 3.04 and 2 at 3.66 Å) and 8 Gd at 3.16 to 3.46 Å [distorted anticuboctahedron]"}, "shortest_distances_of_other_pairs_Å": {"Ni–Ni": 3.66}, "lowest_mixture_of_other_formulas": [{"formula": "Gd5Ni2In4", "space_group": "Pbam", "share_of_atoms": 0.917, "formation_energy_eV_per_atom": -0.56, "structure_is_by_analogy": true}, {"formula": "GdIn", "space_group": "P4/mmm", "share_of_atoms": 0.083, "formation_energy_eV_per_atom": -0.611, "structure_is_from": "the Materials Project"}], "energy_above_that_mixture_meV_per_atom": -5}, "structure": {"cell": {"a": 14.54, "b": 21.809, "c": 3.657}, "sites": [["Gd", "2a", 0, 0, 0], ["Gd", "4g", 0.3142, 0, 0], ["Gd", "4i", 0, 0.158, 0], ["Gd", "4i", 0, 0.3753, 0], ["Gd", "8p", 0.246, 0.1695, 0], ["Ni", "8q", 0.1529, 0.3981, 0.5], ["In", "2c", 0.5, 0, 0.5], ["In", "8q", 0.103, 0.2648, 0.5], ["In", "8q", 0.1512, 0.0698, 0.5]], "relaxed_in": "r²SCAN", "before_relaxation": {"source": "a calculated one from the Materials Project", "space_group": "Cmmm", "cell": {"a": 14.82, "b": 21.626, "c": 3.669}, "sites": [["Gd", "2a", 0, 0, 0], ["Gd", "4g", 0.312, 0, 0], ["Gd", "4i", 0, 0.1573, 0], ["Gd", "4i", 0, 0.3742, 0], ["Gd", "8p", 0.2468, 0.171, 0], ["Ni", "8q", 0.1536, 0.3971, 0.5], ["In", "2c", 0.5, 0, 0.5], ["In", "8q", 0.1025, 0.2644, 0.5], ["In", "8q", 0.1488, 0.0708, 0.5]]}}, "measured": ["The measured magnetic order of its Gd atoms is ferrimagnetic, at low temperature (Provino et al., Acta Materialia, 2014).", "The measured Curie temperature of its Gd atoms is about 88 K (Provino et al., Acta Materialia, 2014).", "A real order can be non-collinear, or repeat over a longer distance than any of the few arrangements that are calculated."], "notes_on_the_results": {"notes": ["The formation energy is relative to ferromagnetic hcp Gd, ferromagnetic fcc Ni and tetragonal In.", "The relaxed crystal is itself among the listed phases, one from the Materials Project, and the Materials Project or the COD lists a sample in its space group.", "The magnetic order is undecided, since the lowest states are too close to rank with confidence."]}, "run_times": {"relaxation_and_ground_state": ["The learned potential PET-OMat, first guess at the structure, which DFT may not use (24 atoms): 10 s on 4 vCPUs (AMD EPYC).", "r²SCAN single point (24 atoms, 20 k-points, spin-polarised): 51 s on 4 vCPUs (AMD EPYC).", "r²SCAN single point, 95 runs (spin-polarised): from 19 s (24 atoms, 99 k-points, light settings) to 2.6 min (96 atoms, 3×3×3 k-mesh, light settings) on 16 vCPUs (AMD EPYC), summing to 83 min.", "r²SCAN relaxation (24 atoms, 64 k-points, spin-polarised, 4 steps): 35 s on 16 vCPUs (AMD EPYC).", "r²SCAN single point with band energies (24 atoms, 168 k-points, bands at 100 k-points, spin-polarised): 2.0 min on 16 vCPUs (AMD EPYC).", "Together these used 23 vCPU-hours."]}}